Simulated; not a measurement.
{"material": "amorphous Ba₀.₆Ti₀.₄O₁.₄ on 4H-SiC", "family": "amorphous insulators on GaN and silicon carbide", "design": {"channel": "4H-SiC", "host": "Ba", "guest": "Ti", "share": 0.4, "nitrogen": 0}, "what": "one cell of amorphous Ba₀.₆Ti₀.₄O₁.₄", "formula": "Ba24Ti16O56", "method": "Quenched from the melt with the learned potential PET-MAD, which also gave the vibrations, and relaxed with its cell in r²SCAN (our DFT code). The gap with vibrations is from one snapshot, so its difference from the gap at rest is noisy. A gap is at Γ. It passes over one filled level for every 20 anions, and up to as many empty ones that are spread over fewer than ten atoms. The optical permittivity is from r²SCAN in VASP.", "check_against_measurements": {"summary": "Barriers for holes were compared with 18 photoemission values from three groups, mostly of simple oxides on GaN. A change of insulator within one group's values was 0.63 eV off, against 1.03 eV for predicting no change, but among the metal oxides alone it was hardly better than predicting no change. Barriers for electrons failed the same check (1.6 eV off, no better than no change), and oxynitrides, the interface's own dipole and the other properties are unchecked.", "properties": {"barrier for holes": {"bar": "missed, with an error in a change of 0.63 eV, where 0.5 was allowed and predicting no change gives 1.03", "least_change_taken_as_resolved": "0.65 eV"}}, "failed": {"barrier for electrons": "an error in a change of 1.63 eV, against a bar of 0.50 and 1.60 for predicting no change"}}, "known_limit": "Against 12 measured cases on GaN and SiC, ten of this method's conduction edges were within about 0.8 eV, as often high as low. MgO's was about 3 eV too low, and that of an oxide of Al and Ti 1.5 eV too high. So a change in the barrier for electrons between insulators was no better than predicting none.", "caveats": ["By our own rule, a cell is partly crystallised if its cations' strongest Bragg peak is over half a perfect crystal's. Glassy ones have 0.15 to 0.4 of it, and some lie between.", "The hybrid's gaps of these glasses can miss those of real films by about 2 eV either way. Silica's is 9.9 eV against a measured 8.9 (Afanas'ev and Stesmans, 2000), and MgO's barriers on GaN are 2.3 eV for holes and 0.1 for electrons, against a measured 1.2 and 2.8 (Supardan and colleagues, 2019)."], "quench_ps": 14.1, "partly_crystallised": false, "density_g_cm3": 4.415, "optical_permittivity_zz": 3.328, "gap_ev": {"r2scan": 3.8, "hse06": 4.736, "dielectric_dependent_pbe0": 5.889, "dielectric_dependent_pbe0_with_vibrations": 5.791}, "cations": {"Ba": {"anions_around": 5.958, "median_bond_angstrom": 2.748}, "Ti": {"anions_around": 4.0, "median_bond_angstrom": 1.806}}, "largest_force_left_ev_angstrom": 0.028, "structure_from_learned_potential": {"lattice_angstrom": [[12.336, 0.0, 0.0], [0.0, 12.336, 0.0], [0.0, 0.0, 12.336]], "sites_fractional": [["O", 0.3043, 0.469, 0.5006], ["O", 0.1625, 0.303, 0.9282], ["Ba", 0.353, 0.1535, 0.3333], ["Ba", 0.4203, 0.6412, 0.6315], ["O", 0.1332, 0.2003, 0.7049], ["Ti", 0.0261, 0.5297, 0.1164], ["Ti", 0.6172, 0.7156, 0.1905], ["O", 0.0207, 0.0561, 0.9922], ["Ba", 0.7019, 0.4908, 0.6975], ["Ba", 0.7218, 0.8473, 0.7123], ["O", 0.6528, 0.8872, 0.4777], ["Ti", 0.9358, 0.0639, 0.1137], ["O", 0.4759, 0.6959, 0.1851], ["Ba", 0.1629, 0.2893, 0.1306], ["Ti", 0.0775, 0.1204, 0.3327], ["O", 0.8024, 0.1673, 0.4389], ["Ba", 0.8489, 0.3271, 0.2138], ["O", 0.3056, 0.8665, 0.7008], ["O", 0.0939, 0.9137, 0.7901], ["O", 0.6645, 0.6447, 0.0605], ["Ti", 0.2068, 0.8109, 0.7889], ["O", 0.168, 0.5045, 0.1525], ["Ti", 0.6266, 0.6699, 0.9093], ["Ba", 0.3662, 0.8465, 0.0964], ["Ti", 0.9343, 0.8253, 0.5436], ["O", 0.4083, 0.2466, 0.5363], ["Ba", 0.9454, 0.1353, 0.5958], ["O", 0.4502, 0.0263, 0.0209], ["O", 0.6285, 0.6803, 0.5813], ["O", 0.044, 0.4668, 0.7795], ["Ti", 0.7662, 0.2962, 0.4974], ["O", 0.9797, 0.3948, 0.071], ["Ba", 0.2028, 0.0132, 0.5942], ["Ba", 0.3234, 0.5893, 0.3143], ["Ti", 0.3905, 0.871, 0.3696], ["Ti", 0.4228, 0.3883, 0.5004], ["O", 0.7137, 0.3863, 0.3849], ["Ba", 0.1206, 0.3944, 0.5825], ["O", 0.6658, 0.8506, 0.1695], ["O", 0.575, 0.7997, 0.8735], ["Ti", 0.1473, 0.691, 0.567], ["Ba", 0.717, 0.1433, 0.8666], ["Ba", 0.9523, 0.318, 0.8722], ["Ba", 0.2048, 0.5172, 0.8896], ["O", 0.1801, 0.0495, 0.2626], ["O", 0.3372, 0.1543, 0.853], ["O", 0.9864, 0.1675, 0.2151], ["O", 0.5085, 0.451, 0.6017], ["O", 0.9112, 0.0931, 0.7947], ["O", 0.5485, 0.5618, 0.8488], ["O", 0.4582, 0.9531, 0.2715], ["O", 0.9313, 0.9339, 0.1786], ["O", 0.143, 0.2268, 0.4043], ["O", 0.8624, 0.9448, 0.5815], ["Ba", 0.6022, 0.0596, 0.1602], ["Ba", 0.8045, 0.9686, 0.3575], ["O", 0.9334, 0.5614, 0.2257], ["O", 0.2868, 0.8067, 0.2861], ["Ti", 0.4088, 0.1637, 0.9911], ["O", 0.8757, 0.7184, 0.6206], ["O", 0.1763, 0.6756, 0.7211], ["O", 0.2939, 0.3675, 0.7573], ["O", 0.674, 0.6809, 0.3301], ["Ti", 0.2261, 0.2506, 0.8084], ["Ti", 0.9802, 0.9853, 0.8641], ["O", 0.5933, 0.0508, 0.7303], ["O", 0.4685, 0.753, 0.4326], ["O", 0.532, 0.2295, 0.9519], ["O", 0.8856, 0.36, 0.5511], ["O", 0.8032, 0.1158, 0.0862], ["O", 0.7338, 0.3511, 0.8543], ["O", 0.2694, 0.7843, 0.9135], ["O", 0.353, 0.977, 0.4638], ["O", 0.3578, 0.2207, 0.1136], ["O", 0.0609, 0.5907, 0.512], ["Ba", 0.8557, 0.7646, 0.0651], ["Ba", 0.6073, 0.4178, 0.9976], ["O", 0.0217, 0.0223, 0.4259], ["O", 0.0149, 0.6303, 0.0089], ["O", 0.9068, 0.7934, 0.4036], ["Ba", 0.0899, 0.8516, 0.3091], ["O", 0.5714, 0.1877, 0.3342], ["Ba", 0.9604, 0.6495, 0.8002], ["Ba", 0.4487, 0.9508, 0.8226], ["Ti", 0.5926, 0.3289, 0.3118], ["Ba", 0.4957, 0.281, 0.7352], ["O", 0.7537, 0.6598, 0.8397], ["O", 0.465, 0.3996, 0.3503], ["O", 0.8823, 0.8841, 0.8922], ["O", 0.0874, 0.8297, 0.5517], ["Ba", 0.8647, 0.5834, 0.4194], ["O", 0.6434, 0.3324, 0.1781], ["O", 0.6719, 0.2703, 0.604], ["Ti", 0.6147, 0.7497, 0.4547], ["Ba", 0.5749, 0.0822, 0.5305], ["O", 0.266, 0.6956, 0.4934]]}, "structure_after_r2scan": {"lattice_angstrom": [[12.805, -0.28, -0.333], [-0.28, 11.822, -0.265], [-0.333, -0.265, 12.34]], "sites_fractional": [["O", 0.3167, 0.4664, 0.5113], ["O", 0.1674, 0.3195, 0.9305], ["Ba", 0.3599, 0.1493, 0.3238], ["Ba", 0.4423, 0.6343, 0.6281], ["O", 0.1395, 0.213, 0.7042], ["Ti", 0.0144, 0.5269, 0.1269], ["Ti", 0.5972, 0.7301, 0.1647], ["O", 0.0101, 0.0761, 0.996], ["Ba", 0.7179, 0.4663, 0.6889], ["Ba", 0.721, 0.8363, 0.6889], ["O", 0.6505, 0.8787, 0.4656], ["Ti", 0.9315, 0.0666, 0.1173], ["O", 0.4612, 0.7287, 0.1527], ["Ba", 0.1607, 0.2887, 0.1262], ["Ti", 0.0911, 0.1162, 0.3289], ["O", 0.823, 0.1729, 0.4138], ["Ba", 0.8517, 0.3182, 0.2304], ["O", 0.273, 0.9184, 0.73], ["O", 0.0566, 0.8861, 0.8203], ["O", 0.6414, 0.6519, 0.0362], ["Ti", 0.1892, 0.8284, 0.7992], ["O", 0.1554, 0.5138, 0.1613], ["Ti", 0.6175, 0.6486, 0.8807], ["Ba", 0.3208, 0.8739, 0.1108], ["Ti", 0.9458, 0.8308, 0.5456], ["O", 0.4006, 0.2306, 0.5459], ["Ba", 0.9564, 0.1423, 0.5905], ["O", 0.4426, 0.0265, 0.0218], ["O", 0.6444, 0.6612, 0.551], ["O", 0.0499, 0.4814, 0.7841], ["Ti", 0.7726, 0.2879, 0.4924], ["O", 0.9734, 0.3836, 0.0753], ["Ba", 0.2244, 0.0461, 0.5766], ["Ba", 0.2998, 0.5816, 0.3315], ["Ti", 0.3924, 0.8625, 0.3749], ["Ti", 0.4229, 0.3737, 0.5024], ["O", 0.713, 0.3928, 0.3989], ["Ba", 0.1341, 0.4136, 0.5972], ["O", 0.6669, 0.8654, 0.1578], ["O", 0.5477, 0.7494, 0.8038], ["Ti", 0.1584, 0.7082, 0.5687], ["Ba", 0.7235, 0.1283, 0.8619], ["Ba", 0.9612, 0.319, 0.8705], ["Ba", 0.2064, 0.543, 0.9036], ["O", 0.181, 0.0348, 0.2552], ["O", 0.3399, 0.1718, 0.8569], ["O", 0.997, 0.1714, 0.2195], ["O", 0.5197, 0.437, 0.5985], ["O", 0.9165, 0.101, 0.7868], ["O", 0.5658, 0.5103, 0.8368], ["O", 0.448, 0.9531, 0.2771], ["O", 0.9297, 0.9309, 0.177], ["O", 0.1686, 0.2249, 0.4014], ["O", 0.8677, 0.9476, 0.5764], ["Ba", 0.6016, 0.07, 0.1628], ["Ba", 0.8027, 0.9568, 0.3515], ["O", 0.931, 0.5409, 0.2405], ["O", 0.277, 0.7987, 0.3003], ["Ti", 0.4137, 0.1714, 0.9947], ["O", 0.8931, 0.7161, 0.619], ["O", 0.1682, 0.688, 0.7215], ["O", 0.2955, 0.3909, 0.7686], ["O", 0.654, 0.6783, 0.2976], ["Ti", 0.2307, 0.266, 0.8146], ["Ti", 0.9631, 0.9925, 0.87], ["O", 0.5974, 0.019, 0.7328], ["O", 0.4666, 0.7329, 0.4207], ["O", 0.5396, 0.2327, 0.9614], ["O", 0.885, 0.3689, 0.5536], ["O", 0.8038, 0.1205, 0.1009], ["O", 0.7549, 0.3415, 0.8522], ["O", 0.2577, 0.7871, 0.9178], ["O", 0.3718, 0.9711, 0.4765], ["O", 0.3567, 0.226, 0.1139], ["O", 0.0823, 0.5995, 0.493], ["Ba", 0.8325, 0.7686, 0.0531], ["Ba", 0.6603, 0.4145, 0.0078], ["O", 0.0335, 0.0241, 0.4235], ["O", 0.9906, 0.6339, 0.0264], ["O", 0.9102, 0.7889, 0.406], ["Ba", 0.0796, 0.834, 0.3061], ["O", 0.5782, 0.1856, 0.3503], ["Ba", 0.9609, 0.6598, 0.8091], ["Ba", 0.4511, 0.9319, 0.8289], ["Ti", 0.5931, 0.3304, 0.3206], ["Ba", 0.4883, 0.3004, 0.7552], ["O", 0.7487, 0.6567, 0.8351], ["O", 0.4604, 0.382, 0.3551], ["O", 0.8476, 0.9148, 0.9003], ["O", 0.0948, 0.8462, 0.5524], ["Ba", 0.8683, 0.5753, 0.4337], ["O", 0.6401, 0.32, 0.1885], ["O", 0.6933, 0.2466, 0.6002], ["Ti", 0.6103, 0.7342, 0.4316], ["Ba", 0.5656, 0.0706, 0.5368], ["O", 0.2826, 0.7128, 0.5189]]}, "run_times": ["r²SCAN and HSE06 on the channel's crystal in our DFT code (8 atoms): 8 s on 16 vCPUs (Intel Xeon).", "melt, quench and vibrations of the glass with PET-MAD, 6 runs (96 atoms): 1,860 to 1,978 s each on 4 vCPUs (AMD EPYC).", "r²SCAN relaxation of the glass in our DFT code, 6 runs (96 atoms): 281 to 970 s each on 16 vCPUs (AMD EPYC, Intel Xeon).", "levels of the glass in our DFT code, once with HSE06 and twice with dielectric-dependent PBE0, 6 runs (96 atoms): 340 to 769 s each on 16 vCPUs (AMD EPYC, Intel Xeon).", "melt and quench of the insulator on the channel with PET-MAD, 10 runs (269 atoms): 822 to 2,001 s each on 16 vCPUs (AMD EPYC, Intel Xeon).", "r²SCAN relaxation of the stack in our DFT code, 10 runs (365 atoms): 262 to 728 s each on 16 vCPUs (AMD EPYC, Intel Xeon)."]}